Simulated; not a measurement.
{"formula": "Ti3Ta3Ir2", "space_group": "R32", "property": "Mössbauer parameters", "of": {"nucleus": "193Ir"}, "method": {"name": "r²SCAN", "program": "dft", "known_error": "These runs use's own PAW data, which differ from the ground state's."}, "notes": ["Spin–orbit coupling is left out, which can move the gradients at and beside Ta and Ir. In our tests it moved some heavy elements' by next to nothing, and Bi's in Bi₂Se₃ by over half."], "structure": {"cell": {"a": 7.146, "c": 8.788}, "sites": [["Ti", "9d", 0.2471, 0, 0], ["Ta", "9e", 0.7464, 0, 0.5], ["Ir", "6c", 0, 0, 0.2528]], "relaxed_in": "r²SCAN", "starting_structure": "a calculated one from the Open Quantum Materials Database"}, "values": {"sites": {"Ir": {"isomer_shift_mm_per_s": 1.78, "quadrupole_splitting_mm_per_s": -0.13, "Vzz_1e21_V_per_m2": -0.86, "asymmetry": 0, "Vzz_axis": "along c"}}}, "ground_state": {"method": "r²SCAN", "program": "dft", "energy_above_hull_meV_per_atom": 0, "magnetic_order": "none"}, "notes_on_the_results": {"notes": ["The parameters are for atoms at rest. Velocities are for the γ ray of 73 keV. The splitting has the sign of eQVzz, for the ground level's tabulated quadrupole moment Q of +751 mb (Stone, IAEA, INDC(NDS)-0833, 2021).", "By Löwdin's projections in the DFT code, Ir's d orbitals hold 7.86 electrons, and dxy + dx²−y² − (dxz + dyz)/2 − dz² is −0.01, with z along the axis of Vzz. These counts move charge from anions to cations, so they compare only between sites with like neighbours, and to about 0.03 electron. A positive imbalance makes Vzz more positive, but uneven p orbitals, which aren't counted, often outweigh it.", "The isomer shift is against Ir metal, from the density at the nucleus by a straight line that is fitted to the measured shifts of 7 sites. So few sites make the known error itself unsure, and five of them are complex ions, which we calculated in salts of our own choice."]}, "run_times": {"this_property": ["r²SCAN single point with electric field gradients (8 atoms, 3,456 k-points): 7.5 min on 4 vCPUs (Intel Xeon).", "r²SCAN single point with electric field gradients on a coarser k-mesh as a check (8 atoms, 1,458 k-points): 2.2 min on 4 vCPUs (Intel Xeon).", "r²SCAN single point (8 atoms, 686 k-points): 32 s on 4 vCPUs (AMD EPYC).", "Together these used 41 vCPU-minutes."]}}